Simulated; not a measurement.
{"formula": "TeSeO4", "space_group": "Cc", "property": "point defect", "of": {"defect": "interstitial O"}, "method": {"name": "HSE06 supercell at one k-point, with the atoms held where r²SCAN left them after a search in PBEsol, and corrected for its size", "program": "VASP 6.6.1, with our DFT code for the band gap and the permittivities, and pydefect 0.10.1 for the correction", "known_error": "This sort of defect wasn't checked systematically, but donors' levels deeper than 0.1 eV were 0.3 eV from measured ones on average, and anion vacancies' 0.5 eV."}, "notes": ["Charges from 0 to −2 were calculated, in a supercell of 60 atoms whose images lie 9.8 Å apart. There, at one mean-value k-point, away from Γ, VASP relaxed nine defect structures with PBEsol, and then, with r²SCAN, the best at each charge that the defect held. A relaxation stops, often at its first step in the second functional, once it is predicted to gain under 4 meV more in the first or 8 meV in the second, and that gain is counted. One that runs out of steps may have up to 50 meV left. The size correction (after Kumagai and Oba) uses a static permittivity taken as 7 to 165 by axis. In our DFT code's perturbation theory with r²SCAN a polar vibration is too near zero in frequency to fix the permittivity, and that vibration is taken as real and very soft.", "Only its likeliest places were calculated, so a lower one may have been missed. Only the nearest neighbours are listed, so longer bonds may be left out.", "The remaining notes are on the crystal's structure and ground state.", "The gap in r²SCAN is typically 20 to 30% too narrow, by our tests.", "With spin–orbit coupling a gap in r²SCAN is usually too narrow, so it needn't be nearer the real one than the gap without."], "caution": "Some of these results are doubtful; see the notes after them.", "values": {"host_band_gap_eV": 4.19, "stable_charges": [0, -2], "further_charges_may_be_stable": true, "transition_levels": [{"charges": "0/-2", "above_valence_band_eV": 1.61, "below_conduction_band_eV": 2.58}]}, "structure": {"cell": {"a": 8.078, "b": 12.558, "c": 4.462, "beta": 123.4}, "sites": [["Te", "4a", 0, 0.1107, 0], ["Se", "4a", 0.0014, 0.3777, 0.2583], ["O", "4a", 0.1881, 0.3902, 0.1809], ["O", "4a", 0.3146, 0.1068, 0.3123], ["O", "4a", 0.498, 0.4528, 0.885], ["O", "4a", 0.4988, 0.2544, 0.8238]], "relaxed_in": "r²SCAN", "starting_structure": "a measured one from the Crystallography Open Database"}, "ground_state": {"method": "r²SCAN", "program": "our DFT code", "energy_above_hull_meV_per_atom": 0, "magnetic_order": "none"}, "notes_on_the_results": {"notes": ["VASP then ran HSE06 on four of the defect's structures and on the perfect cell, with the atoms held. Those are the states that were stable in r²SCAN or might become so, and the hybrid hasn't tested any other charge. The valence-band top is the perfect cell's highest level, moved by r²SCAN's step from its k-point to the true top, and the gap of 4.2 eV is HSE06's by our DFT code. These values leave out spin–orbit coupling, which narrows the ground state's gap by 0.13 eV.", "As the Fermi level rises through the gap, the defect's charge goes from 0 to −2. (0/−2) lies 1.61 eV above the valence-band top and 2.58 eV below the conduction-band bottom. It takes more than one electron at once (negative U), and there the charge −1 lies 0.40 eV higher. No positive state was found to be stable in the gap.", "Counting from the valence-band top, the study from r²SCAN's energies, in the same gap, has (0/−2) at 1.54 eV.", "At a charge of −2, it has 1 Se at 1.63 Å, and one O atom has moved 1.1 Å away from it. At a charge of 0, it has 1 Te at 1.77 Å, and 3 O atoms have moved 0.7 to 0.9 Å off their sites.", "No run was made at a positive charge, since the search stops where PBEsol shows no level of the defect's own for more holes, so such a state isn't ruled out.", "HSE06 often makes so wide a gap too narrow, by a few tenths of an eV or, in the widest, by over 2 eV, so levels may lie further from one edge or both than is given, and one just inside the true gap may be missed.", "The remaining notes are on the crystal's structure and ground state.", "The crystal's structure is within 0.1 Å of space group Ima2.", "The crystal's relaxation began in space group P1 with 12 atoms in the primitive cell, and ended within 0.03 Å of the higher symmetry of space group Cc."]}, "run_times": {"this_property": ["Our DFT code, r²SCAN single point (12 atoms, 45 k-points): 9 s on 4 vCPUs (AMD EPYC).", "Our DFT code, r²SCAN single point (12 atoms, 210 k-points): 10 s on 16 vCPUs (AMD EPYC).", "Our DFT code, HSE06 single point with band energies (12 atoms, 45 k-points, bands at 6 k-points): 77 s on 16 vCPUs (AMD EPYC).", "Our DFT code, r²SCAN single point with band energies (12 atoms, 112 k-points, bands at 4 k-points): 23 s on 4 vCPUs (AMD EPYC).", "Our DFT code, r²SCAN DFPT Γ-point phonons, permittivity and Born charges with their ground state (12 atoms, 45 k-points, 256-point k-mesh for the density and further k-points of its own for the field's response): 62 s on 16 vCPUs (AMD EPYC).", "Our DFT code, r²SCAN DFPT Γ-point phonons with their ground state (12 atoms, 200 k-points): 77 s on 16 vCPUs (AMD EPYC).", "pydefect, finite-size charge corrections, 16 runs: 2 to 8 s each on 4 vCPUs (AMD EPYC), summing to 59 s.", "Its runs, timed or not, include those on the perfect crystal, and the semilocal search for the defect's structures."]}}